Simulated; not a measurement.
{"formula": "Sc2Ni2Pt", "space_group": "P4/mbm", "property": "plasma frequency and Fermi velocity", "method": {"name": "r²SCAN", "program": "The DFT code and BoltzTraP2 26.3.1", "known_error": "In our tests on 28 metals, its plasma frequencies missed the measured ones by 13% in the median and were mostly too high, most of all in the magnets Fe and FeSn, at 1.7 and 2.6 times the measured."}, "notes": ["BoltzTraP2 interpolated the bands from 336 irreducible k-points. The sums over the Fermi surface are at 300 K, without spin–orbit coupling. The plasma frequency is Drude's, unscreened. All electrons are taken to have one mean free path λ, which isn't calculated. Correlations that make electrons heavier are left out."], "values": {"plasma_frequency_eV": 3.92, "rms_fermi_velocity_1e5_m_per_s": 3.91, "resistivity_times_mean_free_path_1e-16_ohm_m2": 13.3, "lowest_plasma_frequency_eV": 3.86, "highest_plasma_frequency_eV": 4.05, "resistivity_times_mean_free_path_along_best_axis_1e-16_ohm_m2": 13.0, "resistivity_times_mean_free_path_along_worst_axis_1e-16_ohm_m2": 13.9}, "structure": {"cell": {"a": 6.726, "c": 3.419}, "sites": [["Sc", "4g", 0.1815, 0.6815, 0], ["Ni", "4h", 0.3785, 0.8785, 0.5], ["Pt", "2b", 0, 0, 0.5]], "relaxed_in": "r²SCAN", "starting_structure": "a calculated one from the Alexandria database"}, "ground_state": {"method": "r²SCAN", "program": "dft", "energy_above_hull_meV_per_atom": 112, "magnetic_order": "none"}, "notes_on_the_results": {"notes": ["The plasma frequency is 3.86 eV in the ab plane and 4.05 along c, with a root mean square of 3.92. On their own k-mesh, these sums have 0.59 states per eV and atom at the Fermi level.", "The resistivity times λ is 13.0 × 10⁻¹⁶ Ω m² in the ab plane and 13.9 along c, with a harmonic mean of 13.3."]}, "run_times": {"this_property": ["r²SCAN single point with band energies (10 atoms, 256 k-points, bands at 60 k-points): 28 s on 4 vCPUs (Intel Xeon).", "r²SCAN single point with band energies, 4 runs (10 atoms, 256 k-points): from 10 s to 25 s (both of those: bands at 320 k-points) on 16 vCPUs, summing to 67 s.", "BoltzTraP2, band interpolation and Boltzmann transport, 3 runs (10 atoms, 9 bands): from 4 s (336 irreducible k-points) to 6 s (60 irreducible k-points) on 4 vCPUs, summing to 15 s.", "Together these used 21 vCPU-minutes."]}}